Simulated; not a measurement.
{"formula": "Mn(SCN)2", "space_group": "C2/m", "property": "lattice thermal conductivity", "of": {"temperature_K": 600}, "method": {"name": "the phonons' Boltzmann equation with three-phonon, four-phonon and isotope scattering but none by spins, and wave-like tunnelling between branches, on forces from r²SCAN+rVV10", "program": "The DFT code, phono3py 4.13 and FourPhonon 1.3, with our own scripts for the force constants", "known_error": "In our tests near 300 K, some in PBEsol, crystals that were too anharmonic for this method or had imaginary modes came out at 0.3 to 4 times the measured value."}, "notes": ["The crystal is taken as perfectly ordered, and any mixing of its elements on one kind of site, as in a solid solution, would usually lower the conductivity, and greatly if their masses differ widely.", "The forces are those of the antiferromagnetic state that was calculated, at 0 K. Heat that the spins carry is left out, and so is their scattering of phonons. That scattering would lower the lattice's part, above all where the spins are disordered. In our test at 300 K, MnF₂, MnO and MnTe, and NiO and Fe₂O₃ with a U, came out at 0.7 to 1.4 times their measured conductivities, but Cr₂O₃ at 3.4 times.", "Wavevectors q are in the reciprocal axes of the conventional cell.", "The remaining notes are on the crystal's structure and ground state.", "Without a U, the gap in r²SCAN+rVV10 of a compound with moments on an open d shell can be several times too narrow.", "r²SCAN+rVV10 can choose the wrong magnetic order, or give one to a crystal that really has none."], "caution": "Some of these results are doubtful; see the notes after them.", "structure": {"cell": {"a": 10.653, "b": 3.846, "c": 6.11, "beta": 103.22}, "sites": [["Mn", "2a", 0, 0, 0], ["C", "4i", 0.2424, 0, 0.7802], ["N", "4i", 0.1419, 0, 0.8273], ["S", "4i", 0.3829, 0, 0.7162]], "relaxed_in": "r²SCAN+rVV10", "starting_structure": "a calculated one from the Open Quantum Materials Database"}, "values": {"conductivity_W_per_m_K": null}, "ground_state": {"method": "r²SCAN+rVV10", "program": "dft", "energy_above_hull_meV_per_atom": 268, "magnetic_order": "antiferromagnetic"}, "notes_on_the_results": {"notes": ["The conductivity isn't settled, since the calculation gives its phonons a mean width of 28.7% of their frequencies, counting none as over 100%, which is too wide for the method, whose limit is 8%. That width may be the method's error, since the crystal has stiff bonds, with phonons up to 2189 cm⁻¹, and where such bonds swing, as in a molecular ion, this method can overstate four-phonon scattering. Without four-phonon scattering, whose calculated rates are unsure once they are so high, the mean width would be 6.3%. The fitted force constants give no imaginary phonon.", "Much of the heat would pass by tunnelling between modes, which this method overestimates in a crystal of weakly bound layers, chains or molecules. The solution itself came to 1.27 W/(m K), as a mean over directions. That and the figures below may be far off, and count as no values. In our tests, crystals that were too anharmonic mostly came out at 0.4 to 0.9 times their measured conductivities, but CuI at 4 times. The force constants were fitted to the forces in 98 randomly displaced supercells, with Born charges found by perturbation theory with PBEsol+U, on the crystal as relaxed in that, with a U of 3.9 eV on Mn.", "By direction, the solution came to 2.58 W/(m K) along a, 0.77 along b and 0.69 along c, and its principal values are 0.42, 0.77 and 2.61. The lowest lies 7° from the normal to a and b. The lowest isn't settled, since much of it is tunnelling between modes, which this method overestimates across weakly bound layers or chains.", "The heat capacity is 2.06 MJ/(m³ K). In displacements as large as classical thermal motion's, the cubic forces are 24% of the harmonic ones. The strongest bonds set that figure, which says little of a loosely held atom. Over all the modes, most of which carry little heat, the phonons' widths are on average 28.7% of their frequencies, and would be 6.3% without four-phonon scattering. Four-phonon collisions make 34% of the scattering of those that carry the heat.", "Half of the heat is carried by phonons below 46 cm⁻¹, and nine tenths below 87, in a spectrum that reaches 2189 and whose widest gap runs from 837 to 2131. Half is carried by free paths of over 8.6 nm, in modes that hold 0.76% of the heat capacity. Half is carried by phonons that are faster than 2.8 km/s, and half by those that live longer than 2.9 ps. These medians follow whichever modes still carry the heat, so more scattering can raise them.", "By frequency, in steps of 20 cm⁻¹ from zero, the shares of the heat are 13, 16, 40, 7, 15 and 4%, with 5% above 120. By branch, counted from the lowest at each wavevector, the first 6 carry 19, 30, 44, 3, 1 and 1%, and the other 15 together 2%.", "These are the 8 modes with the largest shares of the heat on this mesh of 1,870 wavevectors, each with its number of equivalent wavevectors, its frequency, speed and lifetime, and their joint share: branch 3 at q = (1/5, 0, 0), ×2, 41 cm⁻¹, 6.5 km/s, 6.6 ps, 2.9%; branch 3 at q = (1/5, 1/17, −1/11), ×4, 45 cm⁻¹, 6.0 km/s, 4.7 ps, 2.6%; branch 3 at q = (1/5, 1/17, 0), ×4, 44 cm⁻¹, 6.0 km/s, 3.7 ps, 2.2%; branch 2 at q = (0, 1/17, 1/11), ×4, 15 cm⁻¹, 2.3 km/s, 27 ps, 2.1%; branch 3 at q = (1/5, 0, −1/11), ×2, 42 cm⁻¹, 6.4 km/s, 5.1 ps, 2.0%; branch 3 at q = (0, 1/17, 0), ×2, 19 cm⁻¹, 3.6 km/s, 17 ps, 1.8%; branch 3 at q = (1/5, 1/17, −2/11), ×4, 47 cm⁻¹, 5.5 km/s, 4.8 ps, 1.8%; branch 3 at q = (1/5, 0, 1/11), ×2, 42 cm⁻¹, 6.2 km/s, 5.9 ps, 1.6%. The modes nearest Γ also stand for the longer waves that the mesh misses, so their shares, and those of the lowest frequencies, depend on the mesh. The four-phonon rates are sampled at random, so the lifetime and share of a mode that is scattered mostly that way can be far off.", "It would be 45% higher without four-phonon scattering, the same with one isotope of each element, and 1% lower by relaxation times, which treat every collision as resisting the flow. Tunnelling between modes gives 41% of it, or 0.52 W/(m K), which is left out of the shares of the heat above. Our own correction for the longest sound waves, which phono3py's mesh samples poorly, gives 6% of the conductivity. In grains of 100 nm, whose walls scatter every phonon, it is 1.17 W/(m K), or 92% as much. That includes 0.52 W/(m K) of tunnelling, which was calculated again with the walls' scattering added to the modes' widths. Of the heat in those grains, tunnelling aside, half is carried below 48 cm⁻¹ and nine tenths below 98, and the lowest three branches carry 92%. Tunnelling isn't calculated again for the mean values without four-phonon scattering and with one isotope of each element, but is held at 0.52 W/(m K).", "By the fitted force constants, the lowest optical mode at Γ is 96 cm⁻¹, moving the atoms mostly along b, with 63% of its kinetic energy on Mn, 20% on N and 11% on C; and the lowest mode of the waves that double the cell, at q = (0, 0, 1/2), is 26 cm⁻¹, moving the atoms mostly along a, with 36% of its kinetic energy on S, 33% on Mn, 17% on N and 14% on C. Under 40 cm⁻¹ the fit can be off by tens of cm⁻¹, and can hide a weak instability. A mode can be low because its atoms are heavy, so these shares needn't show which atom is held most loosely.", "At 600 K its phonons are strongly damped. Heat then also shifts their frequencies, which is left out, and can change the value by a third or more. The widths and the four-phonon share may be too high, and the conductivity too low, since the crystal has stiff bonds, with phonons up to 2189 cm⁻¹, and where such bonds swing, as in a molecular ion, this method can overstate four-phonon scattering.", "A separate calculation of its harmonic spectrum, by frozen waves, found no imaginary mode at its own wavevectors."]}, "run_times": {"this_property": ["Drawing of randomly displaced supercells: 1 s on 4 vCPUs (AMD EPYC).", "r²SCAN+rVV10 single point, 104 runs (spin-polarised): from 7 s (56 atoms, 4 k-points) to 31 s (70 atoms, 8 k-points) on 16 vCPUs (AMD EPYC), summing to 27 min.", "PBEsol+U single point (14 atoms, 36 k-points, spin-polarised): 9 s on 4 vCPUs (AMD EPYC).", "PBEsol+U relaxation, 3 runs (14 atoms, spin-polarised): from 6 s (36 k-points, 2 steps) to 11 s (36 k-points, 10 steps) on 16 vCPUs (AMD EPYC), summing to 27 s.", "PBEsol+U single point with band energies, 3 runs (14 atoms, 150 k-points, spin-polarised): from 9 s (bands at 46 k-points) to 15 s (bands at 102 k-points) on 16 vCPUs (AMD EPYC), summing to 33 s.", "PBEsol+U DFPT permittivity and Born charges with their ground state (14 atoms, 36 k-points, further k-points of its own for the field's response, spin-polarised): 17 s on 16 vCPUs (AMD EPYC).", "phono3py and FourPhonon, phonon Boltzmann transport with three-phonon scattering and randomly sampled four-phonon processes, after a fit of force constants to given forces (7 atoms, 1,870 three-phonon q-points): 6.9 min on 16 vCPUs (AMD EPYC).", "Together these used 9.4 vCPU-hours."]}}